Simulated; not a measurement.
{"material": "amorphous B₀.₆Dy₀.₄O₀.₉₁N₀.₃₉ on 4H-SiC", "family": "amorphous insulators on GaN and silicon carbide", "design": {"channel": "4H-SiC", "host": "B", "guest": "Dy", "share": 0.4, "nitrogen": 0.3}, "what": "band alignment of amorphous B₀.₆Dy₀.₄O₀.₉₁N₀.₃₉ on 4H-SiC(0001)", "method": "The line-up is the mean of 10 stacks in r²SCAN, and the insulator's edges are the median of 6 vibrating cells in dielectric-dependent PBE0. All were quenched with the learned potential PET-MAD. The channel's edges are HSE06's, with spin–orbit coupling. The code is our DFT code, but for the channel's lattice and spin–orbit shift and the permittivity, which are VASP's. The interfaces are abrupt, with no interlayer. A stack has a gap if r²SCAN gives it over 0.3 eV at its one k-point. The others are averaged in, and the barriers are unsound if they are the majority. The optical permittivity is from r²SCAN in VASP.", "check_against_measurements": {"summary": "Barriers for holes were compared with 18 photoemission values from three groups, mostly of simple oxides on GaN. A change of insulator within one group's values was 0.63 eV off, against 1.03 eV for predicting no change, but among the metal oxides alone it was hardly better than predicting no change. Barriers for electrons failed the same check (1.6 eV off, no better than no change), and oxynitrides, the interface's own dipole and the other properties are unchecked.", "properties": {"barrier for holes": {"bar": "missed, with an error in a change of 0.63 eV, where 0.5 was allowed and predicting no change gives 1.03", "least_change_taken_as_resolved": "0.65 eV"}}, "failed": {"barrier for electrons": "an error in a change of 1.63 eV, against a bar of 0.50 and 1.60 for predicting no change"}}, "known_limit": "Against 12 measured cases on GaN and SiC, ten of this method's conduction edges were within about 0.8 eV, as often high as low. MgO's was about 3 eV too low, and that of an oxide of Al and Ti 1.5 eV too high. So a change in the barrier for electrons between insulators was no better than predicting none. Where our DFT code holds a lanthanide's 4f shell in the core, it uses pslibrary's PAW files with an added f projector. That projector was set by agreement with VASP, so a repeat in VASP isn't wholly independent.", "caveats": ["The learned potential treated Dy as Y. DFT has Dy with its 4f shell in the core, so the edges leave out any 4f levels.", "By our own rule, a cell is partly crystallised if its cations' strongest Bragg peak is over half a perfect crystal's. Glassy ones have 0.15 to 0.4 of it, and some lie between.", "The hybrid's gaps of these glasses can miss those of real films by about 2 eV either way. Silica's is 9.9 eV against a measured 8.9 (Afanas'ev and Stesmans, 2000), and MgO's barriers on GaN are 2.3 eV for holes and 0.1 for electrons, against a measured 1.2 and 2.8 (Supardan and colleagues, 2019)."], "percent_of_stacks_with_a_gap": 90.0, "channel_gap_ev": 3.137, "values": {"electron_barrier_ev": 1.079, "hole_barrier_ev": 1.685, "insulator_gap_ev": 5.901, "density_g_cm3": 5.282, "optical_permittivity": 3.423}, "standard_errors_of_sampling": {"electron_barrier_ev": 0.189, "hole_barrier_ev": 0.192, "insulator_gap_ev": 0.097, "density_g_cm3": 0.078, "optical_permittivity": 0.043}, "partly_crystallised_but_counted_with_the_rest": {"stacks": "0 of 10", "cells_of_the_glass": "0 of 6"}, "definitions": "The barrier for holes is the channel's valence edge less the insulator's, and that for electrons is the insulator's conduction edge less the channel's. By our own rule, the glass's valence edge passes over one filled level for every 20 anions, which in oxides usually puts it 0.2 to 0.7 eV under the highest, and with nitrogen can put it further. Its conduction edge passes over up to as many empty levels that are spread over fewer than ten atoms.", "run_times": ["r²SCAN and HSE06 on the channel's crystal in our DFT code (8 atoms): 8 s on 16 vCPUs (Intel Xeon).", "melt, quench and vibrations of the glass with PET-MAD, 6 runs (120 atoms): 1,393 to 1,706 s each on 4 vCPUs (Intel Xeon).", "r²SCAN relaxation of the glass in our DFT code, 6 runs (120 atoms): 277 to 941 s each on 16 vCPUs (Intel Xeon).", "levels of the glass in our DFT code, once with HSE06 and twice with dielectric-dependent PBE0, 6 runs (120 atoms): 308 to 363 s each on 16 vCPUs (Intel Xeon).", "melt and quench of the insulator on the channel with PET-MAD, 10 runs (294 atoms): 1,207 to 2,501 s each on 16 vCPUs (AMD EPYC).", "r²SCAN relaxation of the stack in our DFT code, 10 runs (390 atoms): 227 to 602 s each on 16 vCPUs (Intel Xeon)."]}